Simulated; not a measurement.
{"formula": "CrGeON", "space_group": "P4/mmm", "property": "magnetic ground state among collinear orders", "method": {"name": "r²SCAN", "program": "dft", "known_error": "On metals of V to Ni other than oxides and halides in our tests, it told rightly whether a magnet has a net moment or is an antiferromagnet in 82 of 96, made strong magnets' net moments 14% too large on average, and gave moments to 13 of 22 that have no magnetic order. Its competing phases and elements may have used any of our builds. Put on one zero, their energies agreed within 0.13 meV per atom in nine of ten, but about one magnetic run in fifty ended in another state."}, "notes": ["The moments are spins alone, and a site's is that within a sphere whose radius is about 0.4 of its atom's shortest bond.", "Plain r²SCAN's moments in the antiferromagnetic metals that we tested were about right where the measured ones are large, but 1 to 2 μB too high where those are about 2 μB or less. Plain r²SCAN also gives moments, small or large, to many metals that have no magnetic order."], "caution": "Some of these results are doubtful; see the notes after them.", "values": {"magnetic_order": "antiferromagnetic", "kind_of_order_is_decided_in_this_method": true, "net_moment_μB_per_formula_unit": 0.0, "site_moments_μB": {"Cr": [3.09, -3.09]}, "list_of_orders": [{"order": "spins opposed in all of the Cr–Cr pairs at 3.11 Å, none at 4.40 Å and none at 4.44 Å", "energy_meV_per_magnetic_atom": -97}, {"order": "the ground state's order (spins opposed in all of the Cr–Cr pairs at 3.11 Å, none at 4.40 Å and all at 4.44 Å)", "energy_meV_per_magnetic_atom": -83}, {"order": "spins opposed in all of the Cr–Cr pairs at 3.11 Å, none at 4.40 Å and half at 4.44 Å", "energy_meV_per_magnetic_atom": -81}, {"order": "parallel spins", "energy_meV_per_magnetic_atom": 0}, {"order": "spins opposed in half of the Cr–Cr pairs at 3.11 Å, all at 4.40 Å and all at 4.44 Å", "energy_meV_per_magnetic_atom": 175}]}, "structure": {"cell": {"a": 3.144, "c": 4.319}, "sites": [["Cr", "1a", 0, 0, 0], ["Ge", "1d", 0.5, 0.5, 0.5], ["O", "1c", 0.5, 0.5, 0], ["N", "1b", 0, 0, 0.5]], "relaxed_in": "r²SCAN", "starting_structure": "a calculated one from the Open Quantum Materials Database"}, "ground_state": {"method": "r²SCAN", "program": "dft", "energy_above_hull_meV_per_atom": 745}, "notes_on_the_results": {"notes": ["By their coarse meshes of k-points, the list's energies can be several meV off.", "The crystal's relaxation moved far from the starting structure.", "Spins are opposed in all of the Cr–Cr pairs at 3.14 Å and in all at 4.32 Å. The spins form alternating (111) layers, 2.0 Å apart. The pairs that O or N bridges at over 140° are Cr–N–Cr at 4.32 Å (180°), all opposed; and Cr–O–Cr at 4.45 Å (180°), all parallel.", "This is the lowest state found from 12 collinear starts. The list's distances and energies, per Cr, are from rougher runs with fewer k-points, on the structure relaxed from parallel spins. With the two compared states relaxed and with the full k-points, this state lies 101 meV per Cr below parallel spins. The order that is lowest in the list ends 1.2 meV per Cr above this one. The list leaves out further states, from +11.8 up."]}}